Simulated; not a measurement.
{"formula": "Mn2TiS4", "space_group": "C2/m", "property": "Bader charges", "method": {"name": "r²SCAN, with Bader's analysis of the density", "program": "our DFT code", "known_error": "In our tests on over 100 crystals, our DFT code's and VASP's mean charges of an element differed by 0.01 e in the median, and by about 0.3 e at most, in perchlorates, where our DFT code's match a calculation with all the electrons."}, "notes": ["A Bader charge is not an oxidation state: in a salt it's usually smaller, and in an alloy it also counts how the atoms share the space.", "Our own script averages the atoms' charges, and gives any maximum of the density on a bond between two like atoms of a non-metal or metalloid to those atoms.", "The remaining notes are on the crystal's structure and ground state.", "r²SCAN can choose the wrong magnetic order, or give one to a crystal that really has none."], "caution": "The crystal's structure or ground state is in some doubt; see the notes after the results.", "structure": {"cell": {"a": 12.641, "b": 3.553, "c": 6.261, "beta": 116.52}, "sites": [["Mn", "4i", 0.2742, 0, 0.3056], ["Ti", "2a", 0, 0, 0], ["S", "4i", 0.1132, 0, 0.4263], ["S", "4i", 0.3694, 0, 0.0261]], "relaxed_in": "r²SCAN", "starting_structure": "a calculated one from the Open Quantum Materials Database"}, "values": {"mean_charges_e": {"Mn": 1.27, "Ti": 1.82, "S": -1.09}, "mean_basin_volumes_Å3": {"Mn": 11.0, "Ti": 9.1, "S": 23.7}}, "ground_state": {"method": "r²SCAN", "program": "our DFT code", "energy_above_hull_meV_per_atom": 64, "magnetic_order": "antiferromagnetic"}, "notes_on_the_results": {"notes": ["The remaining notes are on the crystal's structure and ground state.", "Calculated moments can open a gap as narrow as this crystal's in one that is really a metal, as r²SCAN's do in TaSe₂, though a real gap may also be wider."]}, "run_times": {"this_property": ["Our DFT code, r²SCAN single point with Bader charges (7 atoms, 768 k-points, spin-polarised): 46 s on 16 vCPUs (AMD EPYC)."]}}